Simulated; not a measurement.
{"material": "amorphous SiO₂/largely crystalline HfO₂ with an oxide layer of 75% Li and 25% Dy", "family": "dipole layers between amorphous silica and largely crystalline hafnia", "design": {"dopant": "Li", "codopant": "Dy", "share": 25}, "added_cations_1e14_per_cm2": {"Dy": 1.81, "Li": 5.44}, "method": "Learned potentials made this structure. NEP89 quenched the two films, and PET-MAD relaxed them, and then, with every mass set to 25 u, melted the middle of the stack at 5000 K, held it at 3200 K for 4.5 ps, cooled it to 1400 K in 9 ps and then to 100 K, and relaxed it. r²SCAN in our DFT code at 500 eV (PAW, Γ point, dipole correction) then relaxed it for up to 12 steps, towards 0.12 eV/Å. Atoms tagged 0 stayed where the potentials put them, and those tagged 2 moved as one body. The undoped stacks' and crystalline oxides' values were calculated beforehand in our DFT code, with the same PAW files. A threshold shift is the vacuum step of a blank, which is the same stack with a layer of HfO₂, less this stack's. The learned potential is poor for open 4f shells, so it melted Y in place of Dy, and only the DFT relaxation tells the two apart. There Dy is trivalent, with its 4f electrons held in the core, so their levels are left out of the gap.", "check_against_measurements": "This method missed its check: for six elements, differences between mean shifts were 0.32 V off, where 0.25 was allowed and predicting no change gives 0.44. That supports a large change's direction, and not its size. The other quantities are unchecked. Measured with Dy alone, in other stacks: about −0.25 V from a 1 nm cap, of which an unknown share reached the interface (Van Elshocht et al., Journal of Vacuum Science and Technology B 27, 209, 2009). No measured shift was compared for Li.", "limits": "There is no silicon channel, gate metal or fixed charge, and the layer was put at the interface by hand. The potentials have no explicit long-range electrostatics. PET-MAD's energies favour large dipoles more than r²SCAN's do, so it probably exaggerates differences between layers. The slab's free faces can set its gap. The melt's height is fixed by an assumed volume for each oxide, which the added thickness mostly repeats.", "note": "This is one small glass. Its step scatters from glass to glass by 0.6 to 1.2 V, depending on the layer, so only the mean of many is a prediction. A state's shares are as our DFT code divides it among the atoms, and another division would give other shares.", "caution": "Some of these results are doubtful; see the notes after them.", "zero_of_the_shifts": "The blank only adds HfO₂ to HfO₂, which should shift nothing, yet its vacuum step lies 0.26 ± 0.05 V from that of the stack with no layer, for an unknown cause. So the zero of these shifts is unsure by about that much, and those from the blank were mostly more negative than the measured ones.", "threshold_shift_of_all_cells_V": {"mean": -0.707, "standard_error": 0.075, "cells": 128, "mean_from_the_stack_with_no_layer": -0.443}, "r2SCAN": {"vacuum_step_hafnia_less_silica_eV": -0.759, "slab_gap_eV": 4.456, "highest_filled_state_shares": {"O": 0.95, "Si": 0.0, "Hf": 0.04, "Dy": 0.0, "Li": 0.0}, "lowest_empty_state_shares": {"O": 0.39, "Si": 0.0, "Hf": 0.61, "Dy": 0.0, "Li": 0.0}, "threshold_shift_V": -1.244, "largest_force_left_eV_per_angstrom": 0.097, "dopants": {"Dy": {"effective_coordination_number": 6.08, "oxygen_bond_angstrom": 2.297, "share_of_its_oxygens_on_Si": 0.54, "share_of_its_oxygens_on_Hf": 0.77}, "Li": {"effective_coordination_number": 3.41, "oxygen_bond_angstrom": 1.967, "share_of_its_oxygens_on_Si": 0.44, "share_of_its_oxygens_on_Hf": 0.75}}, "Si_O_Si_bridges": 42, "oxygens_on_one_Si": 12, "O_O_bonds": 0}, "structure_from_the_learned_potentials": {"cell_angstrom": [10.5, 10.5, 29.0], "elements": "O O Si O Si Si Si O O O O Si O O O O O O O Si O Si O Si O Si Si O O Si O Si O O O O O Si O O Si O Si Si O O Si O O O O Si Si O O O Si O Si O O O O O O O O Si O Si Si O Hf O O Hf O Hf O O Hf O Hf O O O O O Hf Hf O O Hf O O O O Hf O O Hf O O O O O O O Hf Hf O O O O Hf O Hf O Hf Hf O O Hf Hf Hf O O Hf O O Hf O Hf O O O O Hf O Hf O O O O O Dy O O Li Li Dy O Li O Li Li Li O", "tags": "01110001101101101001010101101101101111000100010111111011000110001001110122111111122221211221121121211211112212212122222112221121222221112211212111111111111111", "positions_angstrom": [[1.367, 3.552, 9.423], [1.272, 5.17, 11.459], [6.995, 4.724, 9.885], [4.586, 4.845, 13.142], [2.68, 0.043, 7.628], [1.785, 3.06, 7.927], [7.221, 2.867, 6.312], [4.465, 10.019, 13.063], [8.918, 9.503, 11.413], [1.906, 1.447, 7.86], [6.413, 8.894, 11.597], [4.997, 8.666, 12.341], [5.672, 4.278, 9.015], [0.672, 1.307, 13.95], [4.939, 7.579, 16.429], [3.459, 10.0, 8.974], [5.225, 3.828, 15.863], [0.466, 3.497, 7.002], [2.461, 7.602, 8.954], [0.704, 1.544, 12.34], [6.526, 1.433, 5.911], [1.42, 5.309, 14.898], [8.234, 2.994, 7.664], [7.446, 9.943, 10.973], [9.153, 5.465, 6.934], [4.853, 4.313, 11.687], [6.541, 2.056, 12.552], [6.089, 9.77, 7.145], [5.41, 2.786, 11.669], [4.699, 0.479, 14.352], [8.081, 5.749, 9.253], [10.478, 9.181, 11.233], [1.925, 2.466, 11.766], [5.876, 3.805, 6.525], [9.909, 2.422, 11.891], [0.12, 7.613, 11.717], [6.125, 5.3, 11.175], [2.01, 3.85, 10.88], [10.291, 7.312, 8.247], [7.688, 7.738, 7.723], [4.943, 3.433, 7.836], [3.286, 1.271, 14.536], [8.811, 6.591, 8.055], [9.366, 3.856, 6.782], [3.839, 0.305, 6.48], [3.899, 8.327, 11.141], [5.399, 0.698, 6.877], [3.556, 4.285, 10.719], [9.371, 5.135, 12.304], [8.253, 9.77, 16.077], [6.519, 4.368, 17.992], [0.251, 6.084, 12.311], [8.823, 3.621, 11.921], [5.242, 8.067, 8.935], [8.013, 3.616, 10.512], [0.747, 10.477, 11.87], [3.756, 8.474, 9.506], [8.5, 3.417, 5.393], [6.584, 8.789, 8.312], [5.889, 1.509, 13.927], [5.311, 7.604, 13.506], [1.533, 9.385, 7.332], [3.312, 3.668, 7.625], [7.314, 9.8, 9.361], [6.444, 1.864, 17.42], [0.505, 9.265, 9.724], [5.182, 1.82, 8.067], [1.789, 0.88, 15.07], [7.698, 3.132, 13.01], [6.522, 3.337, 16.631], [1.046, 8.33, 8.511], [1.578, 9.908, 15.703], [8.301, 9.611, 22.073], [4.803, 0.546, 23.6], [9.914, 6.738, 18.196], [1.436, 0.399, 17.911], [9.954, 4.124, 18.013], [6.417, 8.166, 19.511], [10.271, 9.504, 17.903], [4.822, 4.062, 19.988], [9.904, 2.725, 19.463], [10.048, 5.479, 21.792], [1.296, 4.36, 22.077], [3.051, 0.223, 21.789], [3.049, 5.47, 21.782], [1.394, 1.812, 16.328], [10.051, 0.228, 21.78], [8.257, 4.024, 20.006], [1.162, 5.496, 18.339], [6.55, 6.946, 23.174], [1.298, 0.545, 23.601], [2.972, 5.606, 15.221], [4.778, 0.268, 18.138], [1.296, 2.987, 23.551], [1.336, 6.879, 19.876], [1.371, 9.439, 19.897], [4.795, 2.988, 23.555], [8.336, 5.602, 17.583], [3.048, 2.944, 21.595], [8.158, 1.474, 19.513], [6.577, 2.792, 19.517], [8.298, 5.799, 23.607], [6.495, 9.43, 17.882], [1.238, 4.131, 19.967], [2.802, 4.264, 17.984], [2.537, 6.933, 17.705], [10.049, 8.202, 21.594], [6.549, 8.2, 21.59], [8.477, 0.021, 17.938], [10.05, 6.949, 23.179], [4.8, 5.797, 23.596], [4.803, 6.908, 19.272], [10.051, 2.952, 21.593], [1.095, 3.845, 14.34], [3.05, 6.944, 23.17], [3.05, 8.196, 21.586], [10.051, 1.695, 23.175], [6.551, 0.227, 21.783], [6.551, 1.693, 23.179], [3.068, 2.903, 19.426], [8.368, 9.208, 19.773], [8.301, 0.545, 23.601], [1.3, 9.61, 22.072], [3.05, 1.693, 23.179], [10.266, 8.197, 19.512], [3.261, 1.527, 17.889], [8.299, 8.24, 23.547], [3.042, 8.019, 19.395], [4.799, 8.238, 23.544], [8.302, 2.987, 23.549], [4.799, 4.355, 22.076], [6.551, 5.475, 21.785], [8.3, 4.362, 22.079], [4.766, 9.438, 19.894], [7.157, 0.897, 11.605], [7.456, 6.579, 19.065], [1.302, 8.239, 23.545], [4.801, 9.609, 22.073], [1.243, 1.677, 19.444], [6.544, 8.517, 15.922], [1.302, 5.798, 23.603], [9.811, 1.511, 17.636], [6.545, 2.948, 21.598], [7.66, 6.862, 16.205], [8.007, 3.758, 16.093], [10.202, 3.167, 15.946], [0.835, 6.395, 13.79], [4.978, 1.543, 19.659], [6.206, 5.983, 13.076], [3.907, 6.394, 13.857], [4.312, 5.62, 17.079], [5.13, 10.228, 15.716], [3.101, 8.409, 16.395], [3.106, 9.54, 17.959], [6.02, 5.49, 19.656], [10.17, 9.147, 15.933], [3.874, 3.788, 14.57], [0.512, 5.373, 16.249]]}, "structure_after_r2SCAN": {"cell_angstrom": [10.5, 10.5, 29.0], "elements": "O O Si O Si Si Si O O O O Si O O O O O O O Si O Si O Si O Si Si O O Si O Si O O O O O Si O O Si O Si Si O O Si O O O O Si Si O O O Si O Si O O O O O O O O Si O Si Si O Hf O O Hf O Hf O O Hf O Hf O O O O O Hf Hf O O Hf O O O O Hf O O Hf O O O O O O O Hf Hf O O O O Hf O Hf O Hf Hf O O Hf Hf Hf O O Hf O O Hf O Hf O O O O Hf O Hf O O O O O Dy O O Li Li Dy O Li O Li Li Li O", "tags": "01110001101101101001010101101101101111000100010111111011000110001001110122111111122221211221121121211211112212212122222112221121222221112211212111111111111111", "positions_angstrom": [[1.367, 3.552, 9.423], [1.106, 5.229, 11.432], [6.94, 4.783, 9.907], [4.538, 5.112, 13.176], [2.68, 0.043, 7.628], [1.785, 3.06, 7.927], [7.221, 2.867, 6.312], [4.245, 10.098, 12.967], [8.871, 9.678, 11.418], [1.906, 1.447, 7.86], [6.354, 8.948, 11.615], [4.922, 8.773, 12.343], [5.672, 4.278, 9.015], [0.333, 1.282, 13.843], [4.21, 7.387, 16.055], [3.459, 10.0, 8.974], [4.642, 3.672, 15.806], [0.466, 3.497, 7.002], [2.461, 7.602, 8.954], [0.57, 1.596, 12.272], [6.526, 1.433, 5.911], [0.918, 5.173, 14.801], [8.234, 2.994, 7.664], [7.369, 10.016, 10.976], [9.153, 5.465, 6.934], [4.774, 4.492, 11.744], [6.374, 2.082, 12.612], [6.089, 9.77, 7.145], [5.299, 2.953, 11.789], [4.352, 0.513, 14.318], [8.081, 5.749, 9.253], [10.41, 9.248, 11.209], [1.819, 2.567, 11.827], [5.876, 3.805, 6.525], [9.797, 2.426, 11.693], [-0.058, 7.662, 11.678], [6.051, 5.427, 11.151], [1.919, 3.928, 10.904], [10.291, 7.312, 8.247], [7.688, 7.738, 7.723], [4.943, 3.433, 7.836], [2.894, 1.237, 14.491], [8.811, 6.591, 8.055], [9.366, 3.856, 6.782], [3.839, 0.305, 6.48], [3.886, 8.311, 11.138], [5.399, 0.698, 6.877], [3.46, 4.412, 10.799], [9.163, 5.164, 12.182], [7.634, 9.591, 15.962], [5.856, 4.221, 17.947], [0.03, 6.12, 12.26], [8.705, 3.596, 11.908], [5.242, 8.067, 8.935], [7.835, 3.601, 10.538], [0.742, 10.537, 11.781], [3.756, 8.474, 9.506], [8.5, 3.417, 5.393], [6.584, 8.789, 8.312], [5.614, 1.515, 13.943], [5.305, 7.827, 13.618], [1.533, 9.385, 7.332], [3.312, 3.668, 7.625], [7.314, 9.8, 9.361], [5.866, 1.721, 17.354], [0.505, 9.265, 9.724], [5.182, 1.82, 8.067], [1.373, 0.883, 15.03], [7.652, 3.037, 13.057], [5.929, 3.199, 16.586], [1.046, 8.33, 8.511], [1.088, 9.911, 15.651], [7.658, 9.452, 21.99], [4.16, 0.387, 23.518], [9.29, 6.591, 18.101], [0.806, 0.288, 17.796], [9.35, 3.986, 17.915], [5.815, 8.035, 19.423], [9.657, 9.353, 17.787], [4.187, 3.925, 19.916], [9.284, 2.576, 19.365], [9.405, 5.319, 21.709], [0.653, 4.2, 21.994], [2.408, 0.064, 21.706], [2.406, 5.311, 21.7], [0.86, 1.815, 16.247], [9.408, 0.069, 21.698], [7.636, 3.887, 19.9], [0.555, 5.353, 18.26], [5.908, 6.787, 23.091], [0.656, 0.386, 23.519], [2.495, 5.314, 15.085], [4.163, 0.104, 18.066], [0.653, 2.828, 23.469], [0.71, 6.748, 19.783], [0.733, 9.297, 19.806], [4.153, 2.829, 23.472], [7.698, 5.434, 17.608], [2.405, 2.785, 21.512], [7.556, 1.332, 19.408], [5.955, 2.637, 19.444], [7.655, 5.639, 23.525], [5.85, 9.257, 17.784], [0.594, 3.985, 19.887], [2.211, 4.133, 17.941], [1.933, 6.786, 17.606], [9.406, 8.042, 21.512], [5.907, 8.04, 21.508], [7.851, -0.126, 17.817], [9.407, 6.789, 23.097], [4.157, 5.638, 23.514], [4.198, 6.79, 19.078], [9.408, 2.793, 21.511], [0.346, 3.831, 14.128], [2.408, 6.784, 23.087], [2.407, 8.037, 21.504], [9.408, 1.536, 23.092], [5.909, 0.068, 21.701], [5.908, 1.534, 23.096], [2.448, 2.752, 19.349], [7.739, 9.08, 19.668], [7.658, 0.386, 23.518], [0.657, 9.451, 21.99], [2.407, 1.534, 23.097], [9.636, 8.058, 19.418], [2.643, 1.362, 17.832], [7.656, 8.081, 23.464], [2.414, 7.881, 19.301], [4.156, 8.079, 23.462], [7.659, 2.828, 23.466], [4.156, 4.196, 21.994], [5.908, 5.315, 21.702], [7.657, 4.203, 21.996], [4.14, 9.281, 19.826], [6.932, 0.945, 11.592], [6.851, 6.418, 19.103], [0.659, 8.079, 23.463], [4.158, 9.45, 21.99], [0.609, 1.546, 19.343], [5.908, 8.337, 15.747], [0.659, 5.638, 23.52], [9.22, 1.348, 17.498], [5.902, 2.789, 21.515], [6.949, 6.68, 16.235], [7.411, 3.647, 16.084], [9.608, 3.09, 15.832], [0.47, 6.411, 13.786], [4.364, 1.392, 19.579], [6.136, 6.164, 13.098], [3.819, 6.524, 14.253], [3.728, 5.467, 17.047], [4.645, 10.173, 15.659], [2.424, 8.267, 16.311], [2.496, 9.382, 17.872], [5.356, 5.37, 19.627], [9.54, 9.057, 15.842], [3.568, 3.892, 14.375], [0.044, 5.203, 16.174]]}, "notes_on_the_results": {"known_limit": "Where our DFT code holds a lanthanide's 4f shell in the core, it uses pslibrary's PAW files with an added f projector. That projector was set by agreement with VASP, so a repeat in VASP isn't wholly independent. "}, "run_times": ["melt and quench of 2 cells with the learned potential PET-MAD, 64 runs (158 atoms): 2,567 to 4,824 s each on 4 vCPUs (AMD EPYC, Intel Xeon).", "r²SCAN relaxation in our DFT code, 128 runs (158 atoms): 110 to 700 s each on 16 vCPUs (AMD EPYC, Intel Xeon).", "HSE06 single point in our DFT code, 4 runs (158 atoms): 462 to 659 s each on 16 vCPUs (AMD EPYC)."]}